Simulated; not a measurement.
{"formula": "LaInTeO6", "space_group": "P-31c", "property": "electronic permittivity and Born charges", "method": {"name": "HSE06 perturbation theory, with the ions held, on the structure from r²SCAN", "program": "dft", "known_error": "In our tests of HSE06 on 19 crystals without moments, the electronic permittivity was typically 2% from the measured one, and at worst 35% too low."}, "notes": ["The indices and the reflectance, at normal incidence, hold well below the gap and above the vibrations, and the polarisability is by Clausius and Mossotti's relation. A single permittivity is a mean over directions, and the single index and the reflectance follow from the mean electronic permittivity. The principal indices are listed lowest first, and the birefringence is their spread.", "Tensors have x along a and y in the plane of a and b, and a Born tensor is that of the atom at its site's listed position, with a row for each direction of the field.", "The structure's stability wasn't tested in HSE06.", "The values leave out spin–orbit coupling.", "The remaining notes are on the crystal's structure and ground state.", "The gap in r²SCAN is typically 20 to 30% too narrow, by our tests."], "values": {"electronic_permittivity": 3.51, "refractive_index": 1.87, "principal_refractive_indices": [1.822, 1.9, 1.9], "birefringence": 0.078, "reflectance_below_the_gap": 0.093, "electronic_polarisability_Å3_per_formula_unit": 14.1, "electronic_permittivity_tensor": [[3.61, 0, 0], [0, 3.61, 0], [0, 0, 3.32]], "born_charges_e": [{"site": "La", "mean": 4.42, "tensor": [[4.17, -0.22, 0], [0.22, 4.17, 0], [0, 0, 4.92]]}, {"site": "In", "mean": 3.2, "tensor": [[3.63, 0, 0], [0, 3.63, 0], [0, 0, 2.35]]}, {"site": "Te", "mean": 5.1, "tensor": [[5.45, 0, 0], [0, 5.45, 0], [0, 0, 4.4]]}, {"site": "O", "mean": -2.12, "tensor": [[-2.05, -0.18, 0.15], [-0.17, -2.36, -0.78], [0.23, -0.81, -1.94]]}]}, "structure": {"cell": {"a": 5.41, "c": 10.24}, "sites": [["La", "2b", 0, 0, 0], ["In", "2c", "1/3", "2/3", 0.25], ["Te", "2d", "2/3", "1/3", 0.25], ["O", "12i", 0.0322, 0.381, 0.6424]], "relaxed_in": "r²SCAN", "starting_structure": "a calculated one from the Alexandria database"}, "ground_state": {"method": "r²SCAN", "program": "dft", "energy_above_hull_meV_per_atom": 11, "magnetic_order": "none"}, "run_times": {"this_property": ["HSE06 single point (18 atoms, 12 k-points): 10 s on 16 vCPUs (AMD EPYC).", "HSE06 DFPT permittivity and Born charges with their ground state (18 atoms, 12 k-points, further k-points of its own for the field's response): 45 s on 16 vCPUs (AMD EPYC).", "Together these used 15 vCPU-minutes."]}}